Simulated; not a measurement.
{"formula": "SbPS4", "space_group": "P2_1/m", "property": "electric field gradients and quadrupole couplings", "method": {"name": "r²SCAN+rVV10", "program": "dft", "known_error": "In our tests on 74 crystals, 83 quadrupole couplings of various elements lay typically 10% from the measured ones, and within 25% four times in five, though small ones can be far off."}, "notes": ["The gradients are for atoms at rest. Vzz is the tensor's principal value of largest size. A coupling is the size of eQVzz/h, for the isotope's tabulated quadrupole moment Q (Stone, IAEA, INDC(NDS)-0833, 2021). A site's number counts its element's sites in the structure's order.", "Spin–orbit coupling is left out, which can move the gradients at and beside Sb. In our tests it moved some heavy elements' by next to nothing, and Bi's in Bi₂Se₃ by over half.", "The remaining notes are on the crystal's structure and ground state.", "The gap in r²SCAN+rVV10 is typically 20 to 30% too narrow, by our tests."], "caution": "The crystal's structure or ground state is in some doubt; see the notes after the results.", "structure": {"cell": {"a": 5.763, "b": 8.346, "c": 6.222, "beta": 90.95}, "sites": [["Sb", "2e", 0.0928, 0.25, 0.1986], ["P", "2e", 0.8489, 0.25, 0.6599], ["S", "2e", 0.199, 0.25, 0.5934], ["S", "2e", 0.7021, 0.25, 0.3513], ["S", "4f", 0.2524, 0.5631, 0.158]], "relaxed_in": "r²SCAN+rVV10", "starting_structure": "a calculated one from the Open Quantum Materials Database"}, "values": {"sites": {"Sb": {"Vzz_1e21_V_per_m2": -17.5, "asymmetry": 0.25, "Vzz_axis": "at 38° to its shortest bond (to S)", "isotope": "121Sb", "quadrupole_coupling_size_MHz": 230, "highest_NQR_line_MHz": 68.2}, "P": {"Vzz_1e21_V_per_m2": 1.6, "asymmetry": 0.19}, "S1": {"Vzz_1e21_V_per_m2": -18.3, "asymmetry": 0.74, "isotope": "33S", "quadrupole_coupling_size_MHz": 30.7, "highest_NQR_line_MHz": 16.7}, "S2": {"Vzz_1e21_V_per_m2": -18.0, "asymmetry": 0.7, "isotope": "33S", "quadrupole_coupling_size_MHz": 30.3, "highest_NQR_line_MHz": 16.3}, "S3": {"Vzz_1e21_V_per_m2": 17.1, "asymmetry": 0.32, "isotope": "33S", "quadrupole_coupling_size_MHz": 28.7, "highest_NQR_line_MHz": 14.6}}}, "ground_state": {"method": "r²SCAN+rVV10", "program": "dft", "energy_above_hull_meV_per_atom": 78, "magnetic_order": "none"}, "notes_on_the_results": {"notes": ["By Löwdin's projections, Sb's p orbital along the axis of Vzz holds 0.84 electrons, and the two across it 0.73 each on average. These counts move charge from anions to cations, so they compare only between sites with like neighbours, and to about 0.03 electron. In our tests an imbalance of under 0.2 electron followed the gradient poorly.", "The remaining notes are on the crystal's structure and ground state.", "Started from a learned potential's guess instead, DFT relaxes the crystal into another form, with space group P2_1/m and 23.96 Å³ per atom, which is 34 meV per atom lower.", "The crystal lies 78 meV per atom above another structure of this formula, a measured one (COD 4101248) in space group P-1."]}, "run_times": {"this_property": ["r²SCAN+rVV10 single point with electric field gradients (12 atoms, 144 k-points): 7 s on 16 vCPUs (AMD EPYC).", "r²SCAN+rVV10 single point (12 atoms, 144 k-points): 8 s on 16 vCPUs (AMD EPYC).", "Together these used 4.0 vCPU-minutes."]}}